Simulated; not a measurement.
{"formula": "NiSc6Br10", "space_group": "P-1", "property": "band gap under pressure", "method": {"name": "r²SCAN+rVV10, from cells of slightly less and more volume with the shape and atoms relaxed, at 0 K", "program": "dft", "known_error": "In our tests of r²SCAN on nine mostly stiff crystals without moments, the gap's dE/d ln V was on average 1.0 eV from the measured one and its dE/dP 7 meV per GPa, though a soft crystal's error per GPa can be many times that."}, "caution": "Some of these results are doubtful; see the notes after them.", "values": {"gap_slope_with_pressure_meV_per_GPa": -52.1, "gap_slope_with_log_volume_eV": 1.51, "least_direct_gap_slope_with_log_volume_eV": null, "hydrostatic_bulk_modulus_GPa": 28.9}, "structure": {"cell": {"a": 6.764, "b": 8.516, "c": 8.542, "alpha": 107.55, "beta": 97.04, "gamma": 104.94}, "sites": [["Ni", "1a", 0, 0, 0], ["Sc", "2i", 0.0289, 0.7069, 0.9111], ["Sc", "2i", 0.1171, 0.0407, 0.7535], ["Sc", "2i", 0.3568, 0.1305, 0.1713], ["Br", "2i", 0.0878, 0.3704, 0.8199], ["Br", "2i", 0.2111, 0.7367, 0.6478], ["Br", "2i", 0.2624, 0.0886, 0.4622], ["Br", "2i", 0.3554, 0.4542, 0.274], ["Br", "2i", 0.4536, 0.8168, 0.0921]], "relaxed_in": "r²SCAN+rVV10", "starting_structure": "a guess, made by putting other elements into another crystal's structure, and relaxing or resizing it with learned potentials"}, "ground_state": {"method": "r²SCAN+rVV10", "program": "dft", "energy_above_hull_meV_per_atom": 0, "band_gap_eV": 0.74, "magnetic_order": "none"}, "notes_on_the_results": {"notes": ["With 2% less and more volume (steps of 0.02 in ln V), and the shape and atoms relaxed, the pressure changes by +0.62 and −0.54 GPa, which is a bulk modulus of 28.9 GPa. Each 1% of volume changes a by 0.28%, b by 0.28% and c by 0.31%, and the angles too.", "The r²SCAN+rVV10 gap changes by −31 meV when squeezed and by +29 meV when stretched, so dE/d ln V is 1.51 eV and dE/dP is −52.1 meV per GPa.", "The least direct gap changes by −31 meV when squeezed and by +22 meV when stretched. Those make no single slope. The squeezed side alone gives a dE/d ln V of 1.57 eV and the stretched side 1.10, and neither counts as a result.", "The remaining notes are on the crystal's structure and ground state.", "At its size, the gap in r²SCAN+rVV10 is typically 20 to 40% too narrow, by our tests, and can be under half the real one."]}, "run_times": {"this_property": ["r²SCAN+rVV10 relaxation in a fixed cell, 9 runs (17 atoms, 96 k-points): from 23 s (1 step) to 62 s (4 steps) on 16 vCPUs (Intel Xeon), summing to 6.8 min.", "r²SCAN+rVV10 single point with band energies, 3 runs (17 atoms, 60 k-points, bands at 53 k-points): 15 to 21 s each on 16 vCPUs (Intel Xeon), summing to 53 s.", "Together these used 2.0 vCPU-hours."]}}